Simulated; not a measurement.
{"formula": "LaZn4", "space_group": "Cmcm", "property": "surface energy and work function", "of": {"face": "(0 0 1)", "termination": "half a plane of Zn, with LaZn2 at 1.51 Å beneath it as cut"}, "method": {"name": "r²SCAN on a slab", "program": "dft", "known_error": "In our r²SCAN tests, work functions were 0.2 eV too low on average and up to 0.7 (37 faces of 16 crystals), and five elements' mean surface energies within 21% of measurement; compounds' are untested."}, "notes": ["The surface stress is rough: in our test on one face of a metal, it went from 0.8 to 1.9 N/m with the mesh and the thickness.", "The cut leaves half of one plane on each side, and a face that ends in a whole plane can have very different values.", "The cut breaks 25.0 La–Zn (3.25 to 3.40 Å) and 18.7 Zn–Zn (2.53 to 3.02 Å) bonds per nm², for the two new faces together.", "The slab is bare and stoichiometric. A learned potential (PET-OMat) chose its cut and starting positions, from which r²SCAN relaxed it. A reconstruction may have been missed, and no other thickness was tried."], "structure": {"cell": {"a": 6.283, "b": 10.193, "c": 6.04}, "sites": [["La", "4c", 0, 0.232, 0.25], ["Zn", "4c", 0, 0.649, 0.25], ["Zn", "4c", 0, 0.8927, 0.25], ["Zn", "8e", 0.2846, 0, 0]], "relaxed_in": "r²SCAN", "starting_structure": "a measured one from the Crystallography Open Database", "slab": {"atoms": 60, "thickness_A": 18.1, "surface_cell": {"a": 6.28, "b": 10.19, "gamma": 90.0}}}, "values": {"surface_energy_J_per_m2": 1.12, "work_function_eV": 3.78, "tensile_surface_stress_averaged_over_directions_N_per_m": 1.1, "outer_atoms_move_out_from_slab_middle_A": {"Zn": -0.29}}, "ground_state": {"method": "r²SCAN", "program": "dft", "energy_above_hull_meV_per_atom": 0, "magnetic_order": "none"}, "notes_on_the_results": {"notes": ["Another cut of this face gives 1.17 J/m², as the mean of its two sides."]}, "run_times": {"this_property": ["The learned potential PET-OMat, first guess at the structure, which DFT may not use (10 atoms): 16 s on 4 vCPUs (AMD EPYC).", "The learned potential PET-OMat, screening and relaxations of candidate slabs, 3 runs (at most 112 atoms): from 60 s (1 face) to 5.3 min (13 faces) on 16 vCPUs, summing to 8.1 min.", "r²SCAN relaxation in a fixed cell, 5 runs (cell with vacuum): from 33 s (30 atoms, 42 k-points, 4 steps) to 1.8 min (60 atoms, 24 k-points, 5 steps) on 16 vCPUs (AMD EPYC), summing to 5.6 min.", "r²SCAN single point, 9 runs: from 16 s (10 atoms, 1,100 k-points) to 1.8 min (60 atoms, 54 k-points, cell with vacuum) on 16 vCPUs (AMD EPYC), summing to 8.3 min.", "Together these used 5.9 vCPU-hours.", "These runs were for 5 cuts of its faces together."]}}